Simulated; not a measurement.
{"formula": "BaPdAuIn", "space_group": "R3m", "property": "Mössbauer parameters", "of": {"nucleus": "197Au"}, "method": {"name": "r²SCAN", "program": "dft", "known_error": "Those of linear gold(I) were 11 to 38% too small, and those of square-planar gold(III) up to 1.9 mm/s off, most of all where the measured one is near zero."}, "notes": ["Spin–orbit coupling is left out, which can move the gradients at and beside Au and In. In our tests it moved some heavy elements' by next to nothing, and Bi's in Bi₂Se₃ by over half.", "The line was fitted to shifts from −1.47 to +2.45 mm/s, so one outside that range may be further off."], "values": {"sites": {"Au": {"isomer_shift_mm_per_s": null, "quadrupole_splitting_mm_per_s": 3.11, "Vzz_1e21_V_per_m2": 29.4, "asymmetry": 0, "Vzz_axis": "along c"}}}, "structure": {"cell": {"a": 4.726, "c": 16.697}, "sites": [["Ba", "3a", 0, 0, 0], ["Pd", "3a", 0, 0, 0.1947], ["Au", "3a", 0, 0, 0.7993], ["In", "3a", 0, 0, 0.5096]], "relaxed_in": "r²SCAN", "starting_structure": "a calculated one from the Alexandria database"}, "ground_state": {"method": "r²SCAN", "program": "dft", "energy_above_hull_meV_per_atom": 64, "magnetic_order": "none"}, "notes_on_the_results": {"notes": ["The parameters are for atoms at rest. Velocities are for the γ ray of 77.3 keV. The splitting has the sign of eQVzz, for the ground level's tabulated quadrupole moment Q of +547 mb (Stone, IAEA, INDC(NDS)-0833, 2021).", "At Au the isomer shift comes out as +4.31 mm/s.", "By Löwdin's projections in the DFT code, Au's d orbitals hold 9.67 electrons, and dxy + dx²−y² − (dxz + dyz)/2 − dz² is −0.04, with z along the axis of Vzz. These counts move charge from anions to cations, so they compare only between sites with like neighbours, and to about 0.03 electron. A positive imbalance makes Vzz more positive, but uneven p orbitals, which aren't counted, often outweigh it.", "The isomer shift is against a source in Pt, from the density at the nucleus by a straight line that is fitted to the measured shifts of 12 sites. It misses those by nearly a fifth of their range, so the shift isn't given as a value."]}, "run_times": {"this_property": ["r²SCAN single point with electric field gradients (4 atoms, 11,664 k-points): 6.6 min on 4 vCPUs (Intel Xeon).", "r²SCAN single point with electric field gradients on a coarser k-mesh as a check (4 atoms, 4,500 k-points): 92 s on 4 vCPUs (Intel Xeon).", "r²SCAN single point (4 atoms, 1,960 k-points): 34 s on 4 vCPUs (AMD EPYC).", "Together these used 35 vCPU-minutes."]}}